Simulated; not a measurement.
{"formula": "Cu2MgO4", "space_group": "I4_1/a", "property": "band gap under pressure", "method": {"name": "r²SCAN, from cells of slightly less and more volume with the shape and atoms relaxed, at 0 K", "program": "dft", "known_error": "In our tests of r²SCAN on nine mostly stiff crystals without moments, the gap's dE/d ln V was on average 1.0 eV from the measured one and its dE/dP 7 meV per GPa, though a soft crystal's error per GPa can be many times that."}, "notes": ["The remaining notes are on the crystal's structure and ground state.", "In our tests on oxides and fluorides of Cu or Ag that is beyond divalent, the gap in r²SCAN was typically 45 to 65% narrower than HSE06's, which may itself be too wide."], "caution": "The crystal's structure or ground state is in some doubt; see the notes after the results.", "structure": {"origin_choice": 2, "cell": {"a": 5.369, "c": 9.312}, "sites": [["Cu", "8c", 0, 0, 0], ["Mg", "4b", 0, 0.25, 0.625], ["O", "16f", 0.1568, 0.0468, 0.8272]], "relaxed_in": "r²SCAN", "starting_structure": "a calculated one from the Materials Project"}, "values": {"gap_slope_with_pressure_meV_per_GPa": 9.0, "gap_slope_with_log_volume_eV": -1.29, "least_direct_gap_slope_with_log_volume_eV": -1.92, "hydrostatic_bulk_modulus_GPa": 144}, "ground_state": {"method": "r²SCAN", "program": "dft", "energy_above_hull_meV_per_atom": 11, "band_gap_eV": 0.92, "magnetic_order": "none"}, "notes_on_the_results": {"notes": ["With 2% less and more volume (steps of 0.02 in ln V), and the shape and atoms relaxed, the pressure changes by +3.03 and −2.72 GPa, which is a bulk modulus of 144 GPa. Each 1% of volume changes a by 0.37% and c by 0.25%.", "The r²SCAN gap changes by +27 meV when squeezed and by −25 meV when stretched, so dE/d ln V is −1.29 eV and dE/dP is 9.0 meV per GPa.", "The least direct gap changes by +39 meV when squeezed and by −37 meV when stretched, so its dE/d ln V is −1.92 eV and its dE/dP is 13.4 meV per GPa.", "The remaining notes are on the crystal's structure and ground state.", "The crystal's relaxation moved far from the starting structure."]}, "run_times": {"this_property": ["r²SCAN relaxation in a fixed cell, 5 runs (14 atoms, 300 k-points): from 9 s (1 step) to 39 s (4 steps) on 16 vCPUs, summing to 98 s.", "r²SCAN single point with band energies, 3 runs (14 atoms, 6×6×6 k-mesh, bands at 26 k-points): 9 s each on 4 vCPUs (AMD EPYC), summing to 27 s.", "Together these used 28 vCPU-minutes."]}}